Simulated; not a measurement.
{"formula": "Ba3In2Ga2Ge4", "space_group": "P-3m1", "property": "orbital make-up of the electronic states", "method": {"name": "r²SCAN, with Löwdin's projections of the states", "program": "our DFT code", "known_error": "In our tests on 61 crystals, our DFT code and VASP agreed within 0.05 eV on a centre and 1 point on a share nine times in ten, but another choice of orbitals often changes a share by 10 to 60% of itself, and typically moves a centre by 0.1 eV, or by 0.3 for an early metal's d and 0.7 for a metal's p."}, "notes": ["Our DFT code projects the states on free atoms' orbitals, made orthogonal by Löwdin's method, and our own script averages over energy, so counts and shares are approximate.", "A shell's centre is the mean energy of the middle 80% of its filled states, over all its element's atoms, and its marks are the means around their 10% and 90% points. Its count includes its share of the bonds, so a formally empty shell has one too.", "Energies are from the Fermi level, and states are counted down to −17 eV. A shell may have gaps between its marks, so its centre is a mean and needn't be a level. Weight in a distant band can pull a mark far out, and the centre too.", "Densities of states are of both spins, and are converged to about 5%, except beside narrow peaks and in dips. Those at the Fermi level are averaged over about 0.1 eV, so beside a steep edge they take in its tail.", "The rest of the states lies in shells that aren't named, such as most elements' outer s, or in no orbital, as between the atoms. Most metals' empty p shells aren't projected on, so their neighbours' counts and shares take in part of that weight.", "The empty d shell of Ba is projected on for the shares, and not for the counts.", "The d shell of Ba is wide enough to take in part of the neighbours' states, so its weight at the Fermi level can be too high.", "These states are calculated without spin–orbit coupling, which would split Ba 5p and In 5p."], "caution": "The crystal's structure or ground state is in some doubt; see the notes after the results.", "structure": {"cell": {"a": 4.437, "c": 18.219}, "sites": [["Ba", "1a", 0, 0, 0], ["Ba", "2c", 0, 0, 0.2806], ["In", "2d", "1/3", "2/3", 0.4423], ["Ga", "2d", "1/3", "2/3", 0.8718], ["Ge", "2d", "1/3", "2/3", 0.1487], ["Ge", "2d", "1/3", "2/3", 0.6033]], "relaxed_in": "r²SCAN", "starting_structure": "a calculated one from the Alexandria database"}, "values": {"filled_shells": {"Ba 5p": {"electrons_per_atom": 5.9, "centre_eV": -13.96, "lower_mark_eV": -14.2, "upper_mark_eV": -13.3}, "In 5s": {"electrons_per_atom": 1.0, "centre_eV": -6.31, "lower_mark_eV": -10.2, "upper_mark_eV": -3.5}, "In 5p": {"electrons_per_atom": 1.9, "centre_eV": -4.25, "lower_mark_eV": -9.7, "upper_mark_eV": -1.3}, "Ga 4s": {"electrons_per_atom": 1.3, "centre_eV": -6.64, "lower_mark_eV": -9.7, "upper_mark_eV": -3.3}, "Ga 4p": {"electrons_per_atom": 2.5, "centre_eV": -2.97, "lower_mark_eV": -9.7, "upper_mark_eV": -0.4}, "Ge 4s": {"electrons_per_atom": 1.4, "centre_eV": -8.55, "lower_mark_eV": -10.5, "upper_mark_eV": -4.4}, "Ge 4p": {"electrons_per_atom": 3.3, "centre_eV": -2.66, "lower_mark_eV": -6.6, "upper_mark_eV": -1.0}}, "states_at_the_fermi_level_per_eV_per_atom": 0.31, "mean_states_per_eV_per_atom_in_ranges_from_the_fermi_level": {"−1.5 to 0 eV": 0.38, "−0.3 to 0 eV": 0.26, "0 to 0.3 eV": 0.33, "0 to 1.5 eV": 0.43}, "shares_at_the_fermi_level_percent": {"Ba 5d": 44, "Ga 4p": 25, "Ge 4p": 17, "Ga 4s": 4, "Ge 4s": 3, "In 5p": 2, "In 5s": 2, "the rest": 4}, "states_at_the_fermi_level_per_eV_per_atom_of_its_element": {"Ba 5d": 0.51, "In 5s": 0.028, "In 5p": 0.041, "Ga 4s": 0.066, "Ga 4p": 0.43, "Ge 4s": 0.025, "Ge 4p": 0.14}}, "ground_state": {"method": "r²SCAN", "program": "our DFT code", "energy_above_hull_meV_per_atom": 39, "magnetic_order": "none"}, "notes_on_the_results": {"notes": ["Within 1.5 eV of the Fermi level the density of states, per eV and atom and averaged over about 0.1 eV, is highest (0.84) at −1.35 eV. Within 1.5 eV of the Fermi level it is lowest (0.22) at −0.25 eV.", "The remaining notes are on the crystal's structure and ground state.", "The crystal's relaxation moved far from the starting structure."]}, "run_times": {"this_property": ["Our DFT code, r²SCAN single point with density of states, 2 runs (11 atoms, 243 k-points, 1,156-point k-mesh for the density of states): 26 to 29 s each on 16 vCPUs (AMD EPYC).", "Of these, the runs added for the analysis of the shells (methods run: r²SCAN) used 7.7 vCPU-minutes.", "Of these, the runs added for the analysis of the Fermi level (methods run: r²SCAN) used 6.9 vCPU-minutes.", "A calculation may also rest on runs that weren't added for it."]}}